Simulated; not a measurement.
{"formula": "Ba2Ag4Zn3In", "space_group": "P-4m2", "property": "Bader charges", "method": {"name": "r²SCAN, with Bader's analysis of the density", "program": "our DFT code", "known_error": "In our tests on over 100 crystals, our DFT code's and VASP's mean charges of an element differed by 0.01 e in the median, and by about 0.3 e at most, in perchlorates, where our DFT code's match a calculation with all the electrons."}, "notes": ["Sites are numbered by element in the order of the structure's list, and are given only where an element's atoms differ by 0.05 e or more.", "A Bader charge is not an oxidation state: in a salt it's usually smaller, and in an alloy it also counts how the atoms share the space.", "Our own script averages the atoms' charges, and gives any maximum of the density on a bond between two like atoms of a non-metal or metalloid to those atoms.", "Electrons between the atoms, as in an electride, count as an atom's unless the density has a maximum there."], "values": {"mean_charges_e": {"Ba": 1.28, "Ag": -0.61, "Zn": -0.03, "In": -0.01}, "charges_of_unlike_sites_e": {"Ag1": -0.52, "Ag2": -0.52, "Ag3": -0.71}, "mean_basin_volumes_Å3": {"Ba": 27.5, "Ag": 25.6, "Zn": 19.7, "In": 25.5}}, "structure": {"cell": {"a": 4.767, "c": 10.641}, "sites": [["Ba", "2g", 0, 0.5, 0.2411], ["Ag", "1a", 0, 0, 0], ["Ag", "1b", 0.5, 0.5, 0], ["Ag", "2g", 0, 0.5, 0.6363], ["Zn", "1c", 0.5, 0.5, 0.5], ["Zn", "2g", 0, 0.5, 0.8867], ["In", "1d", 0, 0, 0.5]], "relaxed_in": "r²SCAN", "starting_structure": "a calculated one from the Alexandria database"}, "ground_state": {"method": "r²SCAN", "program": "our DFT code", "energy_above_hull_meV_per_atom": 67, "magnetic_order": "none"}, "run_times": {"this_property": ["Our DFT code, r²SCAN single point with Bader charges (10 atoms, 384 k-points): 34 s on 4 vCPUs (AMD EPYC)."]}}